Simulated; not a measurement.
{"series": "dissociative adsorption, as the face changes (reaction: BCl₃(g) → BCl₂* + Cl*; crystal: Si; cover of the other sites: H)", "what_changes": "the face", "about": "These values are gathered from the members' own records, and the series may have further members that aren't given here. A pair of members is compared in the methods that have both. The methods disagree on it if two put it in opposite orders, each by more than any stated margin, and it's otherwise too close to tell if one is within that margin. Signs are counted likewise. A percentage is null where the mean size is within the margin. Agreement between methods doesn't show that they're right.", "quantities": [{"quantity": "the largest rise on the whole way from the reactants to the products, any desorption included, in eV", "methods_and_checks": [{"for": ["(001)-2×1 with rebonded SB steps, at two neighbouring rebonded atoms at a step's foot (bare Si and bare Si)", "(001)-2×1 with unrebonded SB steps, at two neighbouring atoms of a step's edge (bare Si and bare Si)", "(111), at two neighbouring top atoms (bare Si and bare Si)"], "about": "Plane-wave PAW DFT on slabs in the DFT code, with no zero-point terms. A learned potential proposed the structures, r²SCAN+rVV10 converged them, and any other method is a single point on those. This sort of step missed our check against measurements. Against 3 measured activation energies of hydrides' and HCl's sticking on Si(001) and Ge(001), with zero-point terms added and the lowest of our mechanisms for each, r²SCAN+rVV10 was off by 0.33 eV on average (98% of their mean size), and too low in each. On the same structures the error was 0.26 eV (77%) in HSE06-D3(BJ), 0.21 eV (62%) in rev-vdW-DF2, 0.19 eV (57%) in RPBE. An apparent activation energy of sticking is only a rough measure of the saddle's energy from the gas. RPBE has no dispersion term, so can put a state that dispersion binds, as it does a large adsorbed molecule, far too high. The methods' agreement is therefore also counted without it."}, {"for": ["(001)-2×1, at the two atoms of one dimer (bare Si and bare Si)", "(110), at two bonded surface atoms (bare Si and bare Si)"], "about": "Plane-wave PAW DFT on slabs in the DFT code, with no zero-point terms. A learned potential proposed the structures, r²SCAN+rVV10 converged them, and any other method is a single point on those. This sort of step missed our check against measurements. Against 3 measured activation energies of hydrides' and HCl's sticking on Si(001) and Ge(001), with zero-point terms added and the lowest of our mechanisms for each, r²SCAN+rVV10 was off by 0.33 eV on average (98% of their mean size), and too low in each. On the same structures the error was 0.26 eV (77%) in HSE06-D3(BJ), 0.21 eV (62%) in rev-vdW-DF2, 0.19 eV (57%) in RPBE. An apparent activation energy of sticking is only a rough measure of the saddle's energy from the gas. RPBE has no dispersion term, so can put a state that dispersion binds, as it does a large adsorbed molecule, far too high. The methods' agreement is therefore also counted without it. A value “on a cluster” is a hybrid's on the slab, corrected to the named method on a cluster that is cut from it, and so isn't independent of that hybrid's."}], "members": [{"member": "(001)-2×1 with rebonded SB steps, at two neighbouring rebonded atoms at a step's foot (bare Si and bare Si)", "note": "No saddle was found.", "r²SCAN+rVV10": 0.0}, {"member": "(001)-2×1 with unrebonded SB steps, at two neighbouring atoms of a step's edge (bare Si and bare Si)", "note": "No saddle was found. Its own record lists a doubt.", "r²SCAN+rVV10": 0.0}, {"member": "(001)-2×1, at the two atoms of one dimer (bare Si and bare Si)", "note": "No saddle was found.", "r²SCAN+rVV10": 0.0}, {"member": "(110), at two bonded surface atoms (bare Si and bare Si)", "note": "Its own record lists a doubt.", "r²SCAN+rVV10": 0.04, "CCSD(T) on a cluster": 0.1, "HSE06-D3(BJ)": 0.04, "rev-vdW-DF2": 0.03, "RPBE": 0.34, "ωB97M-V on a cluster": 0.06}, {"member": "(111), at two neighbouring top atoms (bare Si and bare Si)", "note": "No saddle was found.", "r²SCAN+rVV10": 0.0}]}, {"quantity": "the reaction energy, in eV", "methods_and_checks": [{"for": ["(001)-2×1 with rebonded SB steps, at two neighbouring rebonded atoms at a step's foot (bare Si and bare Si)", "(001)-2×1 with unrebonded SB steps, at two neighbouring atoms of a step's edge (bare Si and bare Si)", "(111), at two neighbouring top atoms (bare Si and bare Si)"], "about": "Plane-wave PAW DFT on slabs in the DFT code, with no zero-point terms. A learned potential proposed the structures, r²SCAN+rVV10 converged them, and any other method is a single point on those. This sort of step missed our check against measurements. Against 3 measured activation energies of hydrides' and HCl's sticking on Si(001) and Ge(001), with zero-point terms added and the lowest of our mechanisms for each, r²SCAN+rVV10 was off by 0.33 eV on average (98% of their mean size), and too low in each. On the same structures the error was 0.26 eV (77%) in HSE06-D3(BJ), 0.21 eV (62%) in rev-vdW-DF2, 0.19 eV (57%) in RPBE. An apparent activation energy of sticking is only a rough measure of the saddle's energy from the gas. RPBE has no dispersion term, so can put a state that dispersion binds, as it does a large adsorbed molecule, far too high. The methods' agreement is therefore also counted without it."}, {"for": ["(001)-2×1, at the two atoms of one dimer (bare Si and bare Si)", "(110), at two bonded surface atoms (bare Si and bare Si)"], "about": "Plane-wave PAW DFT on slabs in the DFT code, with no zero-point terms. A learned potential proposed the structures, r²SCAN+rVV10 converged them, and any other method is a single point on those. This sort of step missed our check against measurements. Against 3 measured activation energies of hydrides' and HCl's sticking on Si(001) and Ge(001), with zero-point terms added and the lowest of our mechanisms for each, r²SCAN+rVV10 was off by 0.33 eV on average (98% of their mean size), and too low in each. On the same structures the error was 0.26 eV (77%) in HSE06-D3(BJ), 0.21 eV (62%) in rev-vdW-DF2, 0.19 eV (57%) in RPBE. An apparent activation energy of sticking is only a rough measure of the saddle's energy from the gas. RPBE has no dispersion term, so can put a state that dispersion binds, as it does a large adsorbed molecule, far too high. The methods' agreement is therefore also counted without it. A value “on a cluster” is a hybrid's on the slab, corrected to the named method on a cluster that is cut from it, and so isn't independent of that hybrid's."}], "members": [{"member": "(001)-2×1 with rebonded SB steps, at two neighbouring rebonded atoms at a step's foot (bare Si and bare Si)", "r²SCAN+rVV10": -2.62, "HSE06-D3(BJ)": -2.76, "rev-vdW-DF2": -2.61, "RPBE": -1.94, "ωB97M-V": -3.01}, {"member": "(001)-2×1 with unrebonded SB steps, at two neighbouring atoms of a step's edge (bare Si and bare Si)", "note": "Its own record lists a doubt.", "r²SCAN+rVV10": -2.36, "HSE06-D3(BJ)": -2.52, "rev-vdW-DF2": -2.37, "RPBE": -1.33}, {"member": "(001)-2×1, at the two atoms of one dimer (bare Si and bare Si)", "r²SCAN+rVV10": -2.49, "HSE06-D3(BJ)": -2.59, "rev-vdW-DF2": -2.3, "RPBE": -1.64, "ωB97M-V on a cluster": -2.59}, {"member": "(110), at two bonded surface atoms (bare Si and bare Si)", "note": "Its own record lists a doubt.", "r²SCAN+rVV10": -2.32, "CCSD(T) on a cluster": -2.4, "HSE06-D3(BJ)": -2.42, "rev-vdW-DF2": -2.11, "RPBE": -1.27, "ωB97M-V on a cluster": -2.41}, {"member": "(111), at two neighbouring top atoms (bare Si and bare Si)", "r²SCAN+rVV10": -2.6, "HSE06-D3(BJ)": -2.74, "rev-vdW-DF2": -2.63, "RPBE": -1.81}], "agreement": {"margin": 0.03, "all methods but RPBE and ωB97M-V on a cluster and CCSD(T) on a cluster": {"on_each_member's_sign": {"agree": 5, "disagree": 0}, "on_each_pair's_order": {"agree": 8, "disagree": 1, "too_close_to_tell": 1}}, "all methods": {"on_each_member's_sign": {"agree": 5, "disagree": 0}, "on_each_pair's_order": {"agree": 8, "disagree": 1, "too_close_to_tell": 1}}, "HSE06-D3(BJ) against r²SCAN+rVV10": {"on_each_member's_sign": {"agree": 5, "disagree": 0}, "on_each_pair's_order": {"agree": 9, "disagree": 0, "too_close_to_tell": 1}, "mean_difference": -0.128, "mean_absolute_difference_as_percent_of_the_mean_size": 5.2, "mean_absolute_difference_in_changes_between_members_as_percent_of_their_mean_size": 19.0}, "rev-vdW-DF2 against r²SCAN+rVV10": {"on_each_member's_sign": {"agree": 5, "disagree": 0}, "on_each_pair's_order": {"agree": 8, "disagree": 1, "too_close_to_tell": 1}, "mean_difference": 0.074, "mean_absolute_difference_as_percent_of_the_mean_size": 3.6, "mean_absolute_difference_in_changes_between_members_as_percent_of_their_mean_size": 81.0}, "RPBE against r²SCAN+rVV10": {"on_each_member's_sign": {"agree": 5, "disagree": 0}, "on_each_pair's_order": {"agree": 9, "disagree": 0, "too_close_to_tell": 1}, "mean_difference": 0.88, "mean_absolute_difference_as_percent_of_the_mean_size": 35.5, "mean_absolute_difference_in_changes_between_members_as_percent_of_their_mean_size": 116.7}, "ωB97M-V on a cluster against r²SCAN+rVV10": {"on_each_member's_sign": {"agree": 2, "disagree": 0}, "on_each_pair's_order": {"agree": 1, "disagree": 0}, "mean_difference": -0.095, "mean_absolute_difference_as_percent_of_the_mean_size": 4.0, "mean_absolute_difference_in_changes_between_members_as_percent_of_their_mean_size": 5.9}}}, {"quantity": "the adsorption energy, in eV", "methods_and_checks": [{"for": ["(001)-2×1 with unrebonded SB steps, at two neighbouring atoms of a step's edge (bare Si and bare Si)"], "about": "Plane-wave PAW DFT on slabs in the DFT code, with no zero-point terms. A learned potential proposed the structures, r²SCAN+rVV10 converged them, and any other method is a single point on those. This sort of step missed our check against measurements. Against 3 measured activation energies of hydrides' and HCl's sticking on Si(001) and Ge(001), with zero-point terms added and the lowest of our mechanisms for each, r²SCAN+rVV10 was off by 0.33 eV on average (98% of their mean size), and too low in each. On the same structures the error was 0.26 eV (77%) in HSE06-D3(BJ), 0.21 eV (62%) in rev-vdW-DF2, 0.19 eV (57%) in RPBE. An apparent activation energy of sticking is only a rough measure of the saddle's energy from the gas. RPBE has no dispersion term, so can put a state that dispersion binds, as it does a large adsorbed molecule, far too high. The methods' agreement is therefore also counted without it."}, {"for": ["(110), at two bonded surface atoms (bare Si and bare Si)"], "about": "Plane-wave PAW DFT on slabs in the DFT code, with no zero-point terms. A learned potential proposed the structures, r²SCAN+rVV10 converged them, and any other method is a single point on those. This sort of step missed our check against measurements. Against 3 measured activation energies of hydrides' and HCl's sticking on Si(001) and Ge(001), with zero-point terms added and the lowest of our mechanisms for each, r²SCAN+rVV10 was off by 0.33 eV on average (98% of their mean size), and too low in each. On the same structures the error was 0.26 eV (77%) in HSE06-D3(BJ), 0.21 eV (62%) in rev-vdW-DF2, 0.19 eV (57%) in RPBE. An apparent activation energy of sticking is only a rough measure of the saddle's energy from the gas. RPBE has no dispersion term, so can put a state that dispersion binds, as it does a large adsorbed molecule, far too high. The methods' agreement is therefore also counted without it. A value “on a cluster” is a hybrid's on the slab, corrected to the named method on a cluster that is cut from it, and so isn't independent of that hybrid's."}], "members": [{"member": "(001)-2×1 with unrebonded SB steps, at two neighbouring atoms of a step's edge (bare Si and bare Si)", "note": "Its own record lists a doubt.", "r²SCAN+rVV10": -0.63, "HSE06-D3(BJ)": -0.84, "rev-vdW-DF2": -0.84, "RPBE": 0.34}, {"member": "(110), at two bonded surface atoms (bare Si and bare Si)", "note": "Its own record lists a doubt.", "r²SCAN+rVV10": -0.36, "CCSD(T) on a cluster": -0.4, "HSE06-D3(BJ)": -0.48, "rev-vdW-DF2": -0.36, "RPBE": 0.21, "ωB97M-V on a cluster": -0.46}], "agreement": {"margin": 0.03, "all methods but RPBE and CCSD(T) on a cluster and ωB97M-V on a cluster": {"on_each_member's_sign": {"agree": 2, "disagree": 0}, "on_each_pair's_order": {"agree": 1, "disagree": 0}}, "all methods": {"on_each_member's_sign": {"agree": 0, "disagree": 2}, "on_each_pair's_order": {"agree": 0, "disagree": 1}}, "HSE06-D3(BJ) against r²SCAN+rVV10": {"on_each_member's_sign": {"agree": 2, "disagree": 0}, "on_each_pair's_order": {"agree": 1, "disagree": 0}, "mean_difference": -0.165, "mean_absolute_difference_as_percent_of_the_mean_size": 33.3, "mean_absolute_difference_in_changes_between_members_as_percent_of_their_mean_size": 33.3}, "rev-vdW-DF2 against r²SCAN+rVV10": {"on_each_member's_sign": {"agree": 2, "disagree": 0}, "on_each_pair's_order": {"agree": 1, "disagree": 0}, "mean_difference": -0.105, "mean_absolute_difference_as_percent_of_the_mean_size": 21.2, "mean_absolute_difference_in_changes_between_members_as_percent_of_their_mean_size": 77.8}, "RPBE against r²SCAN+rVV10": {"on_each_member's_sign": {"agree": 0, "disagree": 2}, "on_each_pair's_order": {"agree": 0, "disagree": 1}, "mean_difference": 0.77, "mean_absolute_difference_as_percent_of_the_mean_size": 155.6, "mean_absolute_difference_in_changes_between_members_as_percent_of_their_mean_size": 148.1}}}]}